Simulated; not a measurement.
{"formula": "Ca3Ni4Ga2", "space_group": "C2/m", "property": "electric field gradients and quadrupole couplings", "method": {"name": "r²SCAN", "program": "our DFT code", "known_error": "In our tests on 74 crystals, 83 quadrupole couplings of various elements lay typically 10% from the measured ones, and within 25% four times in five, though small ones can be far off."}, "notes": ["The gradients are for atoms at rest. Vzz is the tensor's principal value of largest size. A coupling is the size of eQVzz/h, for the isotope's tabulated quadrupole moment Q (Stone, IAEA, INDC(NDS)-0833, 2021). A site's number counts its element's sites in the structure's order."], "caution": "Some of these results are doubtful; see the notes after them.", "structure": {"cell": {"a": 10.247, "b": 4.075, "c": 8.15, "beta": 102.48}, "sites": [["Ca", "2a", 0, 0, 0], ["Ca", "4i", 0.3779, 0, 0.6191], ["Ni", "4i", 0.0903, 0, 0.6389], ["Ni", "4i", 0.2556, 0, 0.9167], ["Ga", "4i", 0.3188, 0, 0.2219]], "relaxed_in": "r²SCAN", "starting_structure": "a calculated one from the Open Quantum Materials Database"}, "values": {"sites": {"Ca1": {"Vzz_1e21_V_per_m2": -4.34, "asymmetry": 0.17, "isotope": "43Ca", "quadrupole_coupling_size_MHz": 4.28, "highest_NQR_line_MHz": 0.915}, "Ca2": {"Vzz_1e21_V_per_m2": -2.89, "asymmetry": 0.51, "isotope": "43Ca", "quadrupole_coupling_size_MHz": 2.86, "highest_NQR_line_MHz": 0.595}, "Ni1": {"Vzz_1e21_V_per_m2": -4.02, "asymmetry": 0.34, "isotope": "61Ni", "quadrupole_coupling_size_MHz": 15.7, "highest_NQR_line_MHz": 8.02}, "Ni2": {"Vzz_1e21_V_per_m2": 3.32, "asymmetry": 0.01, "isotope": "61Ni", "quadrupole_coupling_size_MHz": 13.0, "highest_NQR_line_MHz": 6.5}, "Ga": {"Vzz_1e21_V_per_m2": 10.5, "asymmetry": 0.27, "Vzz_axis": "at 86° to its shortest bond (to Ni)", "isotope": "69Ga", "quadrupole_coupling_size_MHz": 43.3, "highest_NQR_line_MHz": 21.9}}}, "ground_state": {"method": "r²SCAN", "program": "our DFT code", "energy_above_hull_meV_per_atom": 0, "magnetic_order": "none"}, "notes_on_the_results": {"notes": ["By Löwdin's projections, Ga's p orbital along the axis of Vzz holds 0.91 electrons, and the two across it 0.95 each on average. These counts move charge from anions to cations, so they compare only between sites with like neighbours, and to about 0.03 electron. In our tests an imbalance of under 0.2 electron followed the gradient poorly.", "The gradient at Ni1 and Ni2 is less sure than the known error says. In our repeats of gradients over 0.3 × 10²¹ V/m² that passed our other checks, our DFT code's and VASP's sizes differed by over a quarter at 17 of 48 sites of Ni and 12 of 44 of Ir, against 4% of all others.", "At Ca1, Ca2, Ni1 and Ni2, a coarser mesh of k-points may change the gradient by up to a quarter, or by 0.04 × 10²¹ V/m² where it is small."]}, "run_times": {"this_property": ["Our DFT code, r²SCAN single point with electric field gradients, 2 runs (9 atoms): 29 s (1,280 k-points) and 38 s (2,400 k-points) on 16 vCPUs (AMD EPYC).", "Our DFT code, r²SCAN single point (9 atoms, 576 k-points): 17 s on 16 vCPUs (AMD EPYC).", "Together these used 22 vCPU-minutes."]}}